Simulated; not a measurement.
{"formula": "Ba3CeNp2O9", "space_group": "P-3m1", "property": "electric field gradients and quadrupole couplings", "method": {"name": "r²SCAN+U (U = 1 eV on Ce and 1 eV on Np)", "program": "dft", "known_error": "In our tests on 74 crystals, none a known magnet or with a U, 83 quadrupole couplings lay typically 10% from the measured ones, but small ones can be far off, and in four salts with nearly degenerate d orbitals Fe's Mössbauer splittings were mostly 1.6 to 3 times too large."}, "notes": ["The gradients are for atoms at rest. Vzz is the tensor's principal value of largest size. A coupling is the size of eQVzz/h, for the isotope's tabulated quadrupole moment Q (Stone, IAEA, INDC(NDS)-0833, 2021). A site's number counts its element's sites in the structure's order.", "Spin–orbit coupling is left out, which can move the gradients at and beside Ce and Np. In our tests it moved some heavy elements' by next to nothing, and Bi's in Bi₂Se₃ by over half.", "The gradients are those of the magnetic state, whose order, uneven filling of the orbitals or slight distortion can give a site a gradient or an asymmetry that the structure's symmetry forbids. Where it makes a site's atoms differ, the largest is given. An NQR line leaves out the hyperfine field of that order, which would split it.", "The remaining notes are on the crystal's structure and ground state.", "The ground state's moments on neptunium are the spins alone, without the orbital moments that spin–orbit coupling brings. The real moments on neptunium, and their order, may be quite different, or they may vanish.", "In our tests on UO₂, CeO₂ and CeF₃, the gap in r²SCAN+U was about 1 to 3 eV too narrow (against the measured gaps in Chen and Kaltsoyannis, J. Phys. Chem. C 126, 11426, 2022; Lukens et al., Chemical Science, 2023; and Itoh et al., Journal of Luminescence, 2009).", "With spin–orbit coupling a gap in r²SCAN+U is usually too narrow, so it needn't be nearer the real one than the gap without.", "r²SCAN+U can choose the wrong magnetic order, or give one to a crystal that really has none."], "caution": "The crystal's structure or ground state is in some doubt; see the notes after the results.", "values": {"sites": {"Ba1": {"Vzz_1e21_V_per_m2": -0.089, "asymmetry": 0.0, "isotope": "137Ba", "quadrupole_coupling_size_MHz": 0.509, "highest_NQR_line_MHz": 0.255}, "Ba2": {"Vzz_1e21_V_per_m2": 0.035, "asymmetry": 0.0, "isotope": "137Ba", "quadrupole_coupling_size_MHz": 0.201, "highest_NQR_line_MHz": 0.101}, "Ce": {"Vzz_1e21_V_per_m2": null}, "Np": {"Vzz_1e21_V_per_m2": null}, "O1": {"Vzz_1e21_V_per_m2": -1.69, "asymmetry": 0.02, "Vzz_axis": "towards a neighbouring Np", "isotope": "17O", "quadrupole_coupling_size_MHz": 1.04, "highest_NQR_line_MHz": 0.313}, "O2": {"Vzz_1e21_V_per_m2": -2.08, "asymmetry": 0.01, "Vzz_axis": "along its bonds to Ce and Np", "isotope": "17O", "quadrupole_coupling_size_MHz": 1.29, "highest_NQR_line_MHz": 0.386}}}, "structure": {"cell": {"a": 6.284, "c": 7.695}, "sites": [["Ba", "1a", 0, 0, 0], ["Ba", "2d", "1/3", "2/3", 0.3359], ["Ce", "1b", 0, 0, 0.5], ["Np", "2d", "1/3", "2/3", 0.8341], ["O", "3e", 0.5, 0, 0], ["O", "6i", 0.1673, 0.8327, 0.6669]], "relaxed_in": "r²SCAN+U (U = 1 eV on Ce and 1 eV on Np)", "starting_structure": "a calculated one from the Alexandria database"}, "ground_state": {"method": "r²SCAN+U", "program": "dft", "energy_above_hull_meV_per_atom": 45, "magnetic_order": "antiferromagnetic"}, "notes_on_the_results": {"notes": ["In 10²¹ V/m², Vzz comes out as +0.34 (asymmetry 0.00) at Ce and −0.32 (asymmetry 0.00) at Np. That isn't given as a value, since the f shell may be partly filled, and this calculation can't be relied on for which of its orbitals are filled.", "By Löwdin's projections, O1's p orbital along the axis of Vzz holds 1.59 electrons, and the two across it 1.65 each on average; O2's p orbital along the axis of Vzz holds 1.59 electrons, and the two across it 1.65 each on average. These counts move charge from anions to cations, so they compare only between sites with like neighbours, and to about 0.03 electron. In our tests an imbalance of under 0.2 electron followed the gradient poorly.", "The remaining notes are on the crystal's structure and ground state.", "The electrons with a U may settle in several states, and this is the lowest that a search found in this cell."]}, "run_times": {"this_property": ["r²SCAN+U single point with electric field gradients (15 atoms, 144 k-points, spin-polarised): 2.9 min on 4 vCPUs (Intel Xeon).", "r²SCAN+U single point (15 atoms, 144 k-points, spin-polarised): 2.5 min on 4 vCPUs (Intel Xeon).", "Together these used 22 vCPU-minutes."]}}